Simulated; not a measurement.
{"material": "amorphous SiO₂/largely crystalline HfO₂ with an oxide layer of 50% Ce and 50% Sc", "family": "dipole layers between amorphous silica and largely crystalline hafnia", "design": {"dopant": "Sc", "codopant": "Ce", "share": 50}, "added_cations_1e14_per_cm2": {"Ce": 3.63, "Sc": 3.63}, "method": "Learned potentials made this structure. NEP89 quenched the two films, and PET-MAD relaxed them, and then, with every mass set to 25 u, melted the middle of the stack at 5000 K, held it at 3200 K for 4.5 ps, cooled it to 1400 K in 9 ps and then to 100 K, and relaxed it. r²SCAN at 500 eV (PAW, Γ point, dipole correction) then relaxed it for up to 12 steps, towards 0.12 eV/Å. Atoms tagged 0 stayed where the potentials put them, and those tagged 2 moved as one body. The undoped stacks' and crystalline oxides' values were calculated beforehand in the DFT code, with the same PAW files. A threshold shift is the vacuum step of a blank, which is the same stack with a layer of HfO₂, less this stack's.", "check_against_measurements": "This method missed its check: for six elements, differences between mean shifts were 0.32 V off, where 0.25 was allowed and predicting no change gives 0.44. That supports a large change's direction, and not its size. The other quantities are unchecked. No measured shift was compared for Ce. Measured with Sc alone, in other stacks: −0.05 V for a whole film of its oxide, with fixed charge taken out (Adachi et al., ECS Transactions 11(4), 157, 2007).", "limits": "There is no silicon channel, gate metal or fixed charge, and the layer was put at the interface by hand. The potentials have no explicit long-range electrostatics. PET-MAD's energies favour large dipoles more than r²SCAN's do, so it probably exaggerates differences between layers. The slab's free faces can set its gap. The melt's height is fixed by an assumed volume for each oxide, which the added thickness mostly repeats.", "note": "This is one small glass. Its step scatters from glass to glass by 0.6 to 1.2 V, depending on the layer, so only the mean of many is a prediction. A state's shares are as the DFT code divides it among the atoms, and another division would give other shares.", "zero_of_the_shifts": "The blank only adds HfO₂ to HfO₂, which should shift nothing, yet its vacuum step lies 0.26 ± 0.05 V from that of the stack with no layer, for an unknown cause. So the zero of these shifts is unsure by about that much, and those from the blank were mostly more negative than the measured ones.", "threshold_shift_of_all_cells_V": {"mean": -0.417, "standard_error": 0.062, "cells": 126, "mean_from_the_stack_with_no_layer": -0.152}, "r2SCAN": {"vacuum_step_hafnia_less_silica_eV": -0.692, "slab_gap_eV": 1.164, "highest_filled_state_shares": {"Si": 0.0, "O": 0.95, "Hf": 0.04, "Sc": 0.0, "Ce": 0.0}, "lowest_empty_state_shares": {"Si": 0.0, "O": 0.03, "Hf": 0.0, "Sc": 0.0, "Ce": 0.96}, "threshold_shift_V": -0.159, "largest_force_left_eV_per_angstrom": 1.187, "dopants": {"Ce": {"effective_coordination_number": 3.97, "oxygen_bond_angstrom": 2.178, "share_of_its_oxygens_on_Si": 0.47, "share_of_its_oxygens_on_Hf": 0.59}, "Sc": {"effective_coordination_number": 5.08, "oxygen_bond_angstrom": 2.087, "share_of_its_oxygens_on_Si": 0.47, "share_of_its_oxygens_on_Hf": 0.58}}, "Si_O_Si_bridges": 39, "oxygens_on_one_Si": 18, "O_O_bonds": 0}, "structure_from_the_learned_potentials": {"cell_angstrom": [10.5, 10.5, 29.0], "elements": "Si O Si O O O O O O Si O O O O Si Si O Si O Si O O O O Si O Si Si O O Si O O Si Si Si O O O Si O Si O O O Si Si Si Si O O O O O O O O O O O Si Si O O Si O O Si O O O O O O O Hf Hf O O Hf O O O Hf O O Hf O Hf O O Hf O Hf O O Hf Hf O O Hf O O Hf O O O O Hf Hf Hf O O O O O Hf O Hf O O O O O O O O Hf Hf O O O Hf Hf Hf O O O O O O Hf Hf O O O Sc O O O Ce Ce Ce Ce Sc O O O O O Sc O O O Sc O", "tags": "0001010000110101000111100111100111110110010100100001100100011101111000111121211111212121212121111122121121212222111221222221121112212212122212221111111111111111111111", "positions_angstrom": [[9.522, 5.212, 6.438], [1.116, 10.161, 7.648], [8.882, 2.516, 6.431], [2.292, 9.192, 17.199], [2.77, 6.05, 5.605], [9.588, 1.949, 14.055], [8.828, 3.955, 5.654], [6.67, 3.954, 9.004], [2.35, 8.626, 5.723], [1.227, 9.735, 6.059], [3.032, 9.443, 11.872], [1.626, 2.854, 14.15], [7.623, 1.512, 6.164], [5.066, 0.163, 11.154], [9.323, 7.994, 6.378], [3.206, 4.471, 9.212], [2.025, 3.406, 5.343], [4.542, 7.228, 8.888], [2.175, 1.933, 7.394], [1.706, 9.687, 15.773], [10.01, 9.626, 9.806], [0.673, 1.853, 9.464], [6.453, 0.992, 18.1], [5.944, 7.46, 8.07], [6.15, 8.318, 6.69], [9.448, 5.319, 15.269], [10.258, 7.119, 12.215], [9.675, 8.019, 9.467], [2.873, 0.258, 9.494], [8.635, 5.38, 7.806], [1.447, 2.0, 5.936], [7.735, 0.246, 10.899], [6.24, 2.427, 10.858], [8.331, 6.035, 14.306], [0.519, 2.101, 13.235], [0.41, 3.286, 10.262], [1.71, 0.561, 5.216], [4.162, 3.179, 9.488], [7.348, 3.06, 15.696], [3.375, 7.465, 6.174], [9.518, 6.581, 5.595], [6.425, 0.982, 11.52], [7.717, 8.217, 6.27], [4.113, 5.81, 9.598], [3.365, 7.484, 7.799], [2.111, 4.739, 6.319], [3.774, 9.84, 10.513], [8.258, 4.146, 8.781], [6.875, 0.624, 7.33], [3.033, 4.495, 7.615], [9.944, 7.774, 7.884], [4.356, 4.614, 12.827], [0.379, 2.971, 11.846], [5.924, 9.937, 6.782], [8.842, 2.826, 8.029], [8.057, 8.299, 9.719], [4.935, 7.755, 5.718], [0.576, 4.932, 6.818], [10.242, 9.147, 5.689], [4.421, 8.487, 9.897], [8.392, 9.917, 9.685], [5.695, 2.735, 9.373], [5.98, 1.523, 8.322], [10.302, 7.01, 10.557], [8.33, 4.933, 19.11], [9.448, 4.06, 9.974], [9.101, 6.201, 12.858], [1.67, 0.915, 8.546], [10.326, 1.927, 6.059], [8.086, 10.448, 8.175], [1.748, 4.247, 9.931], [7.155, 5.624, 18.301], [9.901, 1.373, 18.068], [1.434, 8.903, 19.707], [1.296, 4.59, 23.78], [1.136, 0.008, 18.357], [8.302, 6.035, 22.25], [3.82, 4.229, 15.297], [8.038, 7.467, 15.098], [10.136, 7.733, 19.575], [8.71, 6.113, 20.147], [1.984, 6.123, 15.587], [6.545, 2.199, 21.774], [8.221, 10.199, 18.302], [1.29, 2.146, 23.717], [0.368, 8.87, 15.227], [3.045, 3.442, 23.356], [2.648, 6.465, 18.124], [6.546, 3.449, 23.36], [1.223, 6.311, 20.15], [4.8, 9.84, 23.776], [3.18, 2.602, 19.557], [10.043, 7.442, 21.759], [3.017, 7.565, 19.706], [5.3, 6.848, 17.327], [3.143, 1.238, 17.98], [6.039, 7.999, 15.76], [6.348, 7.361, 19.132], [6.55, 10.169, 21.963], [8.302, 9.847, 23.774], [4.765, 10.368, 17.968], [3.05, 4.913, 21.964], [4.785, 6.454, 20.13], [6.377, 2.234, 19.731], [10.046, 10.168, 21.953], [8.285, 0.952, 20.061], [3.044, 2.192, 21.768], [8.419, 0.034, 16.093], [4.8, 0.783, 22.254], [10.05, 8.696, 23.342], [1.297, 0.78, 22.242], [10.038, 2.196, 21.763], [1.206, 1.084, 20.062], [8.129, 8.548, 19.574], [6.479, 1.244, 13.105], [8.298, 2.154, 23.726], [4.8, 6.031, 22.253], [3.035, 3.918, 17.691], [3.051, 8.694, 23.346], [6.56, 7.447, 21.768], [3.053, 7.44, 21.764], [3.052, 10.165, 21.956], [4.794, 4.592, 23.784], [4.163, 1.682, 14.877], [10.033, 9.317, 18.136], [1.299, 7.399, 23.712], [4.714, 0.998, 20.094], [3.758, 5.749, 16.677], [10.004, 2.51, 19.701], [8.309, 7.403, 23.725], [6.549, 4.919, 21.971], [7.989, 3.538, 19.909], [8.297, 0.787, 22.248], [1.299, 6.026, 22.246], [2.524, 2.639, 15.975], [4.792, 2.149, 23.73], [9.619, 4.225, 18.376], [4.805, 7.4, 23.723], [8.299, 4.597, 23.781], [10.048, 4.913, 21.96], [4.581, 8.828, 19.172], [6.555, 8.697, 23.352], [10.045, 3.443, 23.352], [1.3, 9.84, 23.767], [6.725, 8.879, 17.586], [4.921, 3.519, 19.561], [1.184, 4.984, 18.344], [0.846, 0.555, 12.92], [1.351, 0.744, 16.139], [10.408, 6.671, 17.849], [5.634, 3.566, 14.025], [8.741, 10.02, 14.247], [4.651, 10.399, 13.921], [9.281, 2.992, 16.066], [0.173, 6.864, 15.929], [1.313, 3.53, 19.718], [2.682, 9.465, 14.505], [4.845, 9.684, 16.081], [9.88, 8.672, 12.611], [6.968, 5.245, 14.048], [3.065, 5.793, 13.801], [0.785, 3.497, 16.624], [1.274, 6.93, 12.826], [4.473, 6.857, 14.91], [1.397, 9.204, 12.94], [6.392, 9.193, 14.057]]}, "structure_after_r2SCAN": {"cell_angstrom": [10.5, 10.5, 29.0], "elements": "Si O Si O O O O O O Si O O O O Si Si O Si O Si O O O O Si O Si Si O O Si O O Si Si Si O O O Si O Si O O O Si Si Si Si O O O O O O O O O O O Si Si O O Si O O Si O O O O O O O Hf Hf O O Hf O O O Hf O O Hf O Hf O O Hf O Hf O O Hf Hf O O Hf O O Hf O O O O Hf Hf Hf O O O O O Hf O Hf O O O O O O O O Hf Hf O O O Hf Hf Hf O O O O O O Hf Hf O O O Sc O O O Ce Ce Ce Ce Sc O O O O O Sc O O O Sc O", "tags": "0001010000110101000111100111100111110110010100100001100100011101111000111121211111212121212121111122121121212222111221222221121112212212122212221111111111111111111111", "positions_angstrom": [[9.522, 5.212, 6.438], [1.116, 10.161, 7.648], [8.882, 2.516, 6.431], [2.123, 9.297, 16.964], [2.77, 6.05, 5.605], [9.365, 2.066, 13.876], [8.828, 3.955, 5.654], [6.67, 3.954, 9.004], [2.35, 8.626, 5.723], [1.227, 9.735, 6.059], [2.755, 9.318, 11.694], [1.542, 2.493, 13.997], [7.623, 1.512, 6.164], [4.906, 0.127, 11.23], [9.323, 7.994, 6.378], [3.204, 4.463, 9.21], [2.025, 3.406, 5.343], [4.542, 7.228, 8.888], [2.175, 1.933, 7.394], [1.443, 9.706, 15.548], [9.934, 9.56, 9.843], [0.642, 1.835, 9.421], [5.976, 0.67, 17.807], [5.944, 7.46, 8.07], [6.15, 8.318, 6.69], [9.144, 5.177, 15.129], [10.026, 6.917, 12.08], [9.58, 7.968, 9.438], [2.891, 0.282, 9.45], [8.635, 5.38, 7.806], [1.447, 2.0, 5.936], [7.598, 0.124, 10.916], [6.216, 2.347, 10.856], [8.157, 6.043, 14.186], [0.306, 1.951, 13.112], [0.393, 3.262, 10.218], [1.71, 0.561, 5.216], [4.168, 3.18, 9.485], [6.921, 3.148, 15.432], [3.375, 7.465, 6.174], [9.518, 6.581, 5.595], [6.302, 0.902, 11.541], [7.717, 8.217, 6.27], [4.1, 5.811, 9.595], [3.365, 7.484, 7.799], [2.111, 4.739, 6.319], [3.677, 9.794, 10.49], [8.258, 4.146, 8.781], [6.875, 0.624, 7.33], [3.033, 4.495, 7.615], [9.944, 7.774, 7.884], [4.194, 4.5, 12.739], [0.33, 2.888, 11.773], [5.924, 9.937, 6.782], [8.842, 2.826, 8.029], [7.964, 8.259, 9.65], [4.935, 7.755, 5.718], [0.576, 4.932, 6.818], [10.242, 9.147, 5.689], [4.437, 8.497, 9.878], [8.322, 9.87, 9.683], [5.697, 2.73, 9.375], [5.98, 1.523, 8.322], [10.138, 6.849, 10.436], [7.859, 4.769, 18.783], [9.442, 4.056, 9.96], [8.815, 6.002, 12.666], [1.67, 0.915, 8.546], [10.326, 1.927, 6.059], [8.086, 10.448, 8.175], [1.741, 4.221, 9.919], [6.732, 5.412, 17.878], [9.454, 1.285, 17.801], [1.039, 8.81, 19.385], [0.811, 4.447, 23.488], [0.671, -0.058, 18.114], [7.816, 5.892, 21.958], [3.492, 4.078, 15.174], [8.298, 7.528, 14.848], [9.708, 7.651, 19.318], [8.099, 6.005, 19.821], [1.551, 5.916, 15.343], [6.059, 2.056, 21.482], [7.766, 9.989, 17.979], [0.804, 2.003, 23.425], [0.226, 8.772, 15.002], [2.56, 3.299, 23.064], [2.141, 6.52, 17.819], [6.061, 3.306, 23.069], [0.778, 6.21, 19.872], [4.314, 9.697, 23.485], [2.773, 2.568, 19.357], [9.558, 7.299, 21.467], [2.657, 7.493, 19.425], [4.872, 6.731, 17.084], [2.608, 1.276, 17.752], [5.847, 7.536, 15.471], [6.018, 7.154, 18.833], [6.064, 10.026, 21.671], [7.817, 9.704, 23.482], [4.146, 10.256, 17.657], [2.564, 4.77, 21.673], [4.345, 6.322, 19.812], [5.947, 1.984, 19.434], [9.56, 10.025, 21.661], [7.808, 0.808, 19.766], [2.559, 2.049, 21.477], [8.108, 0.045, 15.803], [4.314, 0.64, 21.962], [9.564, 8.553, 23.051], [0.812, 0.637, 21.95], [9.552, 2.053, 21.471], [0.672, 0.956, 19.813], [7.692, 8.484, 19.359], [6.378, 1.102, 13.127], [7.812, 2.011, 23.434], [4.314, 5.888, 21.961], [2.62, 3.95, 17.563], [2.565, 8.551, 23.055], [6.074, 7.304, 21.476], [2.567, 7.297, 21.472], [2.566, 10.022, 21.664], [4.308, 4.449, 23.493], [4.023, 1.452, 15.168], [9.625, 9.196, 17.86], [0.813, 7.256, 23.42], [4.205, 0.863, 19.774], [3.294, 5.688, 16.481], [9.555, 2.404, 19.452], [7.823, 7.26, 23.433], [6.063, 4.776, 21.679], [7.51, 3.368, 19.558], [7.812, 0.644, 21.956], [0.813, 5.883, 21.954], [2.241, 2.521, 15.903], [4.307, 2.006, 23.438], [9.221, 4.113, 18.139], [4.319, 7.257, 23.431], [7.813, 4.454, 23.489], [9.562, 4.77, 21.668], [4.274, 8.714, 18.831], [6.069, 8.554, 23.061], [9.559, 3.3, 23.06], [0.815, 9.697, 23.475], [6.773, 8.349, 17.136], [4.56, 3.364, 19.293], [0.75, 4.92, 18.146], [0.328, 0.36, 12.794], [0.859, 0.663, 15.947], [9.935, 6.556, 17.642], [5.4, 3.629, 14.058], [8.5, 9.801, 14.04], [4.582, 10.306, 14.016], [9.007, 2.831, 15.882], [-0.199, 6.844, 15.758], [0.859, 3.421, 19.486], [2.446, 9.643, 14.29], [4.685, 9.318, 15.96], [9.646, 8.46, 12.463], [6.606, 5.743, 14.308], [2.689, 5.631, 13.634], [0.452, 3.375, 16.385], [1.035, 6.756, 12.683], [3.985, 6.713, 14.677], [1.157, 9.081, 12.793], [6.276, 8.934, 13.937]]}, "run_times": ["melt and quench of 2 cells with the learned potential PET-MAD, 64 runs (166 atoms): 2,159 to 4,455 s each on 4 vCPUs (AMD EPYC, Intel Xeon).", "r²SCAN relaxation, 127 runs (166 atoms): 387 to 5,953 s each on 16 vCPUs (AMD EPYC, Intel Xeon).", "HSE06 single point, 4 runs (166 atoms): 468 to 1,099 s each on 16 vCPUs (AMD EPYC, Intel Xeon)."]}